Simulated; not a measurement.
{"step": "AlF* + H* → Al* + HF*", "face": "Mo(321)", "about": "Part of a network of reactions for the thermal atomic layer deposition of Mo on itself. The slab was cut from the crystal at rev-vdW-DF2's lattice (a = 3.149 Å), and is 8.2 Å thick, with its lowest 45% of atoms held. It has narrow (110) terraces, between close-packed steps. In rev-vdW-DF2's tests of this slab with Cl, CO and an adatom, a finer k-mesh than the energies' moved an energy of adsorption by up to 0.02 eV (0.9%), a wider cell (where the site was the same) by 0.010 eV (0.5%), and more held layers by 0.007 eV (0.4%), where the percentages are of those energies' mean size.", "method": "Plane-wave PAW DFT in our DFT code. rev-vdW-DF2 made the structures and vibrations, from starts that learned potentials proposed, and r²SCAN+rVV10, optB88-vdW and RPBE are single points on those structures. optB88-vdW is close kin to rev-vdW-DF2, so their agreement shows little, and RPBE has no dispersion, so it binds large fragments too weakly. A star marks what is adsorbed. Each fragment is alone in its cell on a clean face, where a film that grows is crowded and rough. Energies are electronic, with no zero-point energy unless they say so. The slab is Mo66, with its lowest 30 atoms held, in a cell of 1.11 nm² by 27.5 Å, with a dipole correction. Its k-mesh is 2×2 shifted for structures and 3×3 for energies, which are extrapolated from a Gaussian smearing of 0.2 eV. Each energy had a search for lower electronic states. rev-vdW-DF2's also tested for a magnet, and the other methods have spin only where it found one. Wavenumbers are with the slab held still, so by the reduced mass the stretch of a bond to one of its atoms is too low, by up to about half where that atom is much the lighter. Reactants and products are each at their lowest found, and apart, from runs that aren't among those timed here. Atoms count as bonded within 1.22 times the sum of their covalent radii plus 0.1 Å, and hollows of different stacking aren't told apart.", "search": "The learned potential PET-MAD began 36 scans and 80 guesses with the bonds half made, and refined the lowest, which it also tried at 24 other places. Another learned potential climbed from 32 copies of the lowest tops. DFT tried 3 of the lowest paths, and a lower one may exist. Moves between sites and conformers are taken to be faster than the step. One calculator jumped between all these structures, which is the likely cause of any warning on its trajectory's energy.", "known_errors": ["Against 15 barriers of small molecules on Ru, Rh, Ir and NiAl, derived from measurements (three are those of functionals that match molecular beams, one of them RPBE), the mean absolute error was 0.41 eV (46% of the mean size) in rev-vdW-DF2, 0.50 (55%) in r²SCAN+rVV10, 0.35 (39%) in optB88-vdW and 0.16 (18%) in RPBE. On average rev-vdW-DF2 put the 7 from the gas 0.56 eV (77%) too low, the 5 splittings on the surface 0.29 eV (31%) too low and the 3 recombinations 0.28 eV (22%) too high. In rev-vdW-DF2, 29 differences between them of over 0.2 eV (0.87 on average) were 58% off, and 86% had the right sign. So rev-vdW-DF2 missed our pass mark (0.2 eV and 25%, with differences under 50% off and 85% right in sign). RPBE met it. Trends between faces are barely tested. No measured case had a halogen, a precursor or a large ligand, or was on Mo or a silicide.", "In all 26 whole reactions that were checked against tabulated enthalpies (of metal halides, carbonyls and RuO₄), all four methods put the way from the gaseous precursor to the film too far uphill, by a mean 1.6 to 1.9 eV a molecule (47% to 57% of the mean size). Their spread doesn't show this error, and how it's shared among the steps is unknown.", "A random 162 steps were searched again on PET-MAD alone, about three times as hard and from another seed. In rev-vdW-DF2 its top was over 0.1 eV lower (about 14% of a typical barrier) in 24, and that much higher in 11. Only 10 of the lower ones were converged saddles that lead to the products, and those were at most 0.5 eV lower.", "As a test of the program alone, VASP made r²SCAN+rVV10 single points on the same structures for 1099 steps of smaller fragments without spin. Its barriers differed from our DFT code's by a mean 0.004 eV (0.6% of their mean size), and by at most 0.03."], "outcome": "The top is a saddle that was converged on DFT's forces, with a negative curvature along its mode. DFT relaxations from its two sides gave the structures before and after it. Those could stop at 0.05 eV/Å, so either may be a shelf and no true minimum.", "top_above_the_reactants_eV": {"rev-vdW-DF2": 2.2, "r²SCAN+rVV10": 2.42, "optB88-vdW": 2.28, "RPBE": 2.15, "range": "0.27 eV, 12% of their mean size (0.22 eV without RPBE)"}, "reaction_energy_eV": {"rev-vdW-DF2": 1.93, "r²SCAN+rVV10": 2.06, "optB88-vdW": 2.02, "RPBE": 2.02, "range": "0.13 eV, 6% of their mean size (0.13 eV without RPBE)", "signs": "agree"}, "rates": {"about": "By transition-state theory, at kT/h over the highest in free energy of the top and the two sides, with no tunnelling, diffusion or count of equivalent paths. Where two fragments meet, a constant is per site, and is to be multiplied by both coverages. The adsorbate's atoms vibrate harmonically on a rigid slab, with imaginary modes and those under 50 cm⁻¹ raised to that, which understates the entropy of what is loosely bound.", "°C": [200, 300, 400], "forward": {"rev-vdW-DF2_zero_point_change_to_the_top_eV": 0.04, "rev-vdW-DF2_prefactor_over_the_top_at_300_°C_per_s": "1.1e+13", "log10_rate_constant_per_s": {"rev-vdW-DF2": [-10.9, -6.7, -3.7], "r²SCAN+rVV10": [-13.2, -8.6, -5.3], "optB88-vdW": [-11.8, -7.4, -4.3], "RPBE": [-10.3, -6.2, -3.3], "range": [2.9, 2.4, 2.0], "range_without_RPBE": [2.3, 1.9, 1.6]}}, "backward": {"rev-vdW-DF2_zero_point_change_to_the_top_eV": 0.0, "rev-vdW-DF2_prefactor_over_the_top_at_300_°C_per_s": "9.1e+12", "log10_rate_constant_per_s": {"rev-vdW-DF2": [10.0, 10.5, 10.9], "r²SCAN+rVV10": [9.0, 9.7, 10.2], "optB88-vdW": [10.1, 10.6, 11.0], "RPBE": [11.4, 11.7, 11.9], "range": [2.4, 2.0, 1.7], "range_without_RPBE": [1.1, 0.9, 0.8]}}}, "in_rev-vdW-DF2": {"apart": {"AlF*": "Al to 6 Mo", "H*": "H to 2 Mo", "Al*": "Al to 6 Mo", "HF*": "F to 1 Mo"}, "along_the_path": {"before": {"eV_against_the_top_on_the_structures_mesh": -1.95, "parting_Al1–F2_Å": 1.68, "forming_F2–H3_Å": 2.95, "bonded": "Al to 6 Mo; H to 3 Mo"}, "top": {"eV_against_the_top_on_the_structures_mesh": 0.0, "parting_Al1–F2_Å": 3.01, "forming_F2–H3_Å": 0.96, "bonded": "Al to 6 Mo"}, "after": {"eV_against_the_top_on_the_structures_mesh": -0.17, "parting_Al1–F2_Å": 4.42, "forming_F2–H3_Å": 0.99, "bonded": "Al to 6 Mo; F to 1 Mo"}}, "at_the_top": {"bonds_to_the_slab_Å": {"Al1–Mo(s)": [2.63, 2.68, 2.71, 2.91, 3.08, 3.11]}, "own_bonds_Å": {"F2–H3": 0.96}, "bader_charge_e": 0.4, "bader_charges_e": {"Al1": 0.54, "F2": -0.75, "H3": 0.61}, "work_function_eV": {"clean": 4.45, "with_it": 4.85}, "d_band_centre_of_the_bonded_atoms_when_clean_eV": -0.2, "largest_move_of_a_slab_atom_Å": 0.11, "wavenumbers_cm-1": "32i 28 87 139 224 262 315 426 3338", "structure_Å": "Al1 0.00 0.00 0.84; F2 2.33 0.08 2.74; H3 2.67 0.29 1.87; Mo(s) -1.03 0.33 -1.55; Mo(s) 1.02 -1.56 -1.39; Mo(s) 1.98 0.87 -0.73; Mo(s) -0.04 2.71 -0.69; Mo(s) -2.93 -0.46 0.04; Mo(s) -1.03 -2.37 0.03"}}, "run_times": ["a search for a fragment's poses with the learned potential PET-MAD (68 atoms): 112 s on 16 vCPUs (Intel Xeon).", "a search for a step's saddles with the learned potential PET-MAD (69 atoms): 4,758 s on 16 vCPUs (Intel Xeon).", "rev-vdW-DF2 search for a saddle and its ends in our DFT code, with the learned potential PET-MAD choosing the steps, 2 runs (69 atoms): 864 to 1,456 s each on 16 vCPUs (AMD EPYC, Intel Xeon).", "rev-vdW-DF2 relaxation of a slab in our DFT code (66 atoms): 29 s on 16 vCPUs (AMD EPYC).", "rev-vdW-DF2 single point on a slab in our DFT code, with a search for lower electronic states, 3 runs (66 to 69 atoms): 27 to 353 s each on 16 vCPUs (AMD EPYC).", "r²SCAN+rVV10 single point on a slab in our DFT code, with a search for lower electronic states, 2 runs (66 to 69 atoms): 185 to 431 s each on 16 vCPUs (AMD EPYC, Intel Xeon).", "optB88-vdW single point on a slab in our DFT code, with a search for lower electronic states, 2 runs (66 to 69 atoms): 40 to 241 s each on 16 vCPUs (AMD EPYC, Intel Xeon).", "RPBE single point on a slab in our DFT code, with a search for lower electronic states, 2 runs (66 to 69 atoms): 35 to 65 s each on 16 vCPUs (AMD EPYC).", "searches for saddles and their ends with a learned potential, and not DFT (69 atoms): 24 s on one shared H100.", "rev-vdW-DF2 force constants of an adsorbate by finite differences in our DFT code (69 atoms): 630 s on 16 vCPUs (Intel Xeon)."]}